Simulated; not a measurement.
{"material": "amorphous Hf₆₂La₂₅Zr₁₃ oxynitride with 31% N", "nominal_atomic_percent": {"Hf": 23.63, "La": 9.53, "N": 19.18, "O": 42.7, "Zr": 4.96}, "how_its_cells_were_made": "The learned potential PET-MAD-S 1.6 cooled 6 melts of about 100 atoms (starting temperature 4400 to 4500 K) at 96 to 99 K/ps, with its pressure corrected to DFT's, to 45% of their starting temperature, and then to 300 K in a few ps. VASP, in r²SCAN+rVV10 without spin, then relaxed each glass's atoms and volume at 0 K. Springs kept the hot anions from pairing. So fast a quench leaves more disorder than a real glass has, and the composition may really crystallise or unmix.", "cell": "Number 1 of 6. One cell's values scatter about the glass's.", "atoms_in_the_cell": {"Hf": 24, "La": 9, "N": 19, "O": 43, "Zr": 5}, "structure": {"method": "A learned potential's quench, last relaxed in r²SCAN+rVV10 by our DFT code.", "cubic_cell_side_angstrom": 11.171, "positions_angstrom": {"Hf": [[6.09, 1.5, 10.29], [8.4, 9.61, 10.48], [6.71, 8.17, 7.25], [5.86, 6.67, 10.93], [2.57, 8.18, 5.78], [3.44, 3.72, 11.05], [9.97, 4.36, 3.58], [1.44, 2.26, 5.38], [0.31, 6.01, 1.08], [6.73, 3.26, 7.55], [10.77, 0.36, 9.99], [2.75, 0.6, 0.22], [3.41, 2.23, 8.21], [5.3, 7.42, 3.74], [3.87, 9.44, 9.12], [6.18, 4.07, 2.31], [7.66, 5.83, 5.5], [7.87, 7.03, 1.77], [10.57, 7.65, 3.87], [5.89, 9.52, 1.13], [1.43, 3.26, 2.37], [7.27, 2.04, 4.45], [1.77, 11.04, 7.02], [0.51, 3.68, 9.99]], "La": [[3.96, 0.54, 3.47], [8.8, 2.85, 0.61], [9.74, 9.53, 6.87], [8.8, 6.23, 9.16], [4.0, 5.95, 8.1], [10.65, 0.27, 2.76], [0.12, 5.83, 6.57], [9.89, 2.38, 7.4], [2.53, 8.69, 1.45]], "N": [[7.04, 5.33, 0.88], [7.79, 7.74, 10.96], [5.61, 7.5, 1.67], [3.52, 1.75, 5.93], [6.71, 10.79, 10.76], [1.61, 4.34, 0.55], [7.98, 3.79, 3.33], [10.65, 2.82, 2.2], [0.61, 8.12, 5.49], [3.21, 7.78, 3.84], [2.7, 8.15, 8.07], [4.65, 5.25, 3.43], [5.74, 6.99, 5.88], [0.87, 5.25, 2.99], [9.71, 5.99, 4.86], [5.36, 2.51, 3.63], [3.36, 0.12, 8.26], [4.08, 1.93, 10.22], [8.37, 0.67, 3.52]], "O": [[10.94, 3.48, 5.3], [10.15, 2.4, 9.84], [7.41, 7.06, 3.79], [3.17, 10.16, 5.72], [3.08, 2.27, 1.49], [5.36, 9.6, 7.76], [1.41, 1.95, 7.54], [9.59, 9.33, 4.11], [7.56, 9.57, 5.97], [0.25, 0.54, 5.76], [6.13, 6.77, 8.79], [9.52, 0.29, 8.45], [7.83, 2.0, 6.41], [8.26, 4.58, 7.4], [7.83, 9.26, 1.93], [2.6, 6.01, 5.98], [10.31, 5.02, 10.86], [0.48, 7.9, 2.18], [10.77, 7.38, 8.38], [1.4, 7.21, 10.98], [5.65, 1.46, 8.03], [0.58, 10.21, 8.31], [4.24, 10.73, 1.27], [4.67, 3.8, 7.43], [6.0, 0.36, 4.98], [6.45, 4.09, 5.61], [1.25, 1.57, 10.42], [1.61, 10.84, 1.64], [8.22, 8.94, 8.62], [1.53, 1.44, 3.59], [4.74, 8.52, 10.7], [2.33, 9.89, 10.44], [9.6, 0.44, 0.43], [9.68, 6.14, 2.17], [5.59, 9.58, 3.31], [11.02, 4.38, 8.27], [2.51, 3.69, 4.33], [10.52, 9.46, 10.44], [4.41, 5.34, 10.49], [7.35, 2.89, 9.46], [6.3, 2.58, 0.85], [2.52, 3.89, 9.2], [8.41, 7.1, 6.88]], "Zr": [[2.67, 5.78, 3.9], [0.88, 8.43, 9.45], [4.97, 0.1, 6.69], [4.51, 3.58, 5.06], [7.57, 10.05, 3.96]]}}, "density": {"method": "The volume that VASP's r²SCAN+rVV10 gave after the learned potential's quench.", "known_error": "It was 4% from the measured density (root mean square) in 45 oxide glasses and dense films.", "g_per_cm3": 8.27}, "thermal_conductivity": {"method": "Calculated by the harmonic theory of Allen and Feldman, in r²SCAN+rVV10 without spin, by our plane-wave PAW DFT code. That relaxed the cell's atoms again at its volume, to 0.003 eV/Å, and found its force constants by perturbation theory, at 500 eV and Γ. They were interpolated to 4×4×4 wavevectors, with the long-ranged forces of the Born charges. A mode's diffusivity sums its couplings to the others by the heat flux, and we gave that sum's delta function a Gaussian's standard deviation of 1 meV, which is four spacings of the lower half of the modes. The modes have Bose–Einstein statistics, and the structure is frozen at every temperature. Anharmonicity, the long free paths of sound waves, any electrons' heat and a film's interfaces are left out.", "known_error": "It usually reads low, and it failed its check on films. For about 55 bulk oxide glasses at room temperature, it gave a median 0.8 of the measured value, and 0.65 to 1.1 for eight in ten. About a quarter of those were measured as diffusivities, which we multiplied by our own heat capacities. For 19 oxide and nitride films the median was 0.8 too, but that range was 0.5 to 1.6, and it predicted the changes between one laboratory's films no better than assuming none. In–Zn and In–Ga–Zn oxides read 0.45 to 0.75, and no oxide of Hf or Zr could be checked. Other temperatures are nearly unchecked, and the cold values can be much lower still, as Si₃N₄'s was at 100 K.", "cautions": ["Some of these results are doubtful; see the notes after them."], "at_300_k_w_per_m_k": 0.77, "along_x_y_and_z_at_300_k_w_per_m_k": [0.75, 0.767, 0.792], "by_temperature_w_per_m_k": {"100 K": 0.407, "150 K": 0.545, "200 K": 0.646, "250 K": 0.718, "300 K": 0.77, "400 K": 0.833, "500 K": 0.869, "600 K": 0.89}, "notes_on_the_results": {"cautions": ["In this cell, some interpolated modes away from Γ are imaginary, and are left out."]}}, "dielectric_response": {"method": "Perturbation theory in r²SCAN+rVV10 by our DFT code, on a shifted 2×2×2 mesh, with the ions' part from the harmonic modes at Γ. One soft mode can dominate that part in a cell.", "known_error": "These weren't themselves checked against measurements. In 356 oxide cells both constants were a median 2% above those of a method in VASP, whose static constant erred by about 25% against measured oxides. That one was 1.6 to 1.8 times too high for five of nine films with much La or Zr, and only 0.4 to 0.6 of the four highest measured constants, those of Nb₂O₅, SrTa₂O₆, LaLuO₃ and a bismuth borate.", "electronic_dielectric_constant": 5.34, "static_dielectric_constant": 27.6, "mean_born_charges_e": {"Hf": 4.73, "La": 4.36, "N": -3.28, "O": -2.66, "Zr": 4.81}}, "run_times": ["r²SCAN+rVV10 relaxation, perturbation theory with a field and Allen–Feldman sums in our DFT code (100 atoms): 1,010 s on 16 vCPUs (AMD EPYC)."]}